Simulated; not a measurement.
{"formula": "BaSi7P10", "space_group": "P1", "property": "point defect", "of": {"defect": "Al on Si's site", "site": ["Si", "1a", 0.4861, 0.6427, 0.5236]}, "method": {"name": "HSE06 supercell at one k-point, with the atoms held where r²SCAN left them after a search in PBEsol, and corrected for its size", "program": "VASP 6.6.1, with our DFT code for the band gap and the permittivities, and pydefect 0.10.1 for the correction", "known_error": "Only two deep acceptors' levels were checked, which were 0.06 and 0.13 eV deeper than measured."}, "notes": ["This Al has no valence electron left to give once the defect's charge is −1, so at +1 the further holes are on the host's atoms. Only the nearest neighbours are listed, so longer bonds may be left out."], "caution": "Some of these results are doubtful; see the notes after them.", "structure": {"cell": {"a": 6.218, "b": 8.157, "c": 8.203, "alpha": 106.8, "beta": 98.75, "gamma": 105.32}, "sites": [["Ba", "1a", -0.002, 0.0011, 0.0004], ["Si", "1a", 0.0407, 0.825, 0.4482], ["Si", "1a", 0.2354, 0.586, 0.0878], ["Si", "1a", 0.4145, 0.2986, 0.7394], ["Si", "1a", 0.4861, 0.6427, 0.5236], ["Si", "1a", 0.5692, 0.0114, 0.3634], ["Si", "1a", 0.6651, 0.3833, 0.1722], ["Si", "1a", 0.9463, 0.4645, 0.6196], ["P", "1a", 0.1008, 0.3566, 0.8182], ["P", "1a", 0.2087, 0.7265, 0.6459], ["P", "1a", 0.2784, 0.092, 0.4575], ["P", "1a", 0.3527, 0.4327, 0.2535], ["P", "1a", 0.4493, 0.8453, 0.0837], ["P", "1a", 0.5436, 0.1678, 0.9136], ["P", "1a", 0.6659, 0.554, 0.7262], ["P", "1a", 0.7554, 0.9069, 0.5576], ["P", "1a", 0.8352, 0.255, 0.3486], ["P", "1a", 0.9178, 0.6393, 0.1659]], "relaxed_in": "r²SCAN", "starting_structure": "a calculated one from the Open Quantum Materials Database"}, "values": {"host_band_gap_eV": 1.38, "stable_charges": null, "transition_levels": [{"charges": "+1/-1", "above_valence_band_eV": null, "below_conduction_band_eV": null}]}, "ground_state": {"method": "r²SCAN", "program": "our DFT code", "energy_above_hull_meV_per_atom": 0, "magnetic_order": "none"}, "notes_on_the_results": {"notes": ["Charges from +3 to −1 were calculated, in a supercell of 54 atoms whose images lie 9.6 Å apart. There, at one mean-value k-point, away from Γ, VASP relaxed 18 defect structures with PBEsol, and then, with r²SCAN, the best at each charge that the defect held. A relaxation stops, often at its first step in the second functional, once it is predicted to gain under 4 meV more in the first or 8 meV in the second, and that gain is counted. One that runs out of steps may have up to 50 meV left. The size correction (after Kumagai and Oba) uses a static permittivity of 13.2 to 14.4 by axis. Of three sites it is on the one that is lowest at a charge of −1, by 0.13 and 0.24 eV in PBEsol. Its other charges were started only there, and on another site its levels may differ. Of the seven sites that Si has, only three were calculated.", "VASP then ran HSE06 on three of the defect's structures and on the perfect cell, with the atoms held. Those are the states that were stable in r²SCAN or might become so, and the hybrid hasn't tested any other charge. The valence-band top is the perfect cell's highest level, moved by r²SCAN's step from its k-point to the true top, and the gap of 1.4 eV is HSE06's by our DFT code.", "The study in r²SCAN has these doubts. At a charge of +1, but for the move of the valence-band top to HSE06's, holes are bound hardly more deeply than in the perfect crystal, if at all, and may lie on the host. So that charge isn't counted. Whether a charge more positive than −1 is stable isn't known, since that turns on an energy that this method can't give. The hybrid ran only on its structures, so a level beside a charge of +1 isn't settled here either.", "As the Fermi level rises through the gap, the defect's charge seems to go from +1 to −1. (+1/−1) isn't settled, and came out 0.29 eV above the valence-band top and 1.08 eV below the conduction-band bottom. It takes more than one electron at once, but there the charge 0 lies 0.04 eV higher, so near that a negative U isn't shown.", "Counting from the valence-band top, the study from r²SCAN's energies, in the same gap, has (+1/−1) at 0.27 eV. Not all of that study's levels are settled.", "At a charge of −1, it has 4 P at 2.33 to 2.37 Å, where Si had 4 P at 2.24 to 2.28 Å. At a charge of +1, it has 4 P at 2.33 to 2.39 Å, where Si had 4 P at 2.24 to 2.28 Å, and one P atom has moved 1.0 Å off its site, and two P have formed a bond of 2.37 Å.", "The remaining notes are on the crystal's structure and ground state.", "At its size, the gap in r²SCAN is typically 20 to 40% too narrow, by our tests, and can be under half the real one."]}, "run_times": {"this_property": ["Our DFT code, r²SCAN single point (18 atoms, 36 k-points): 16 s on 4 vCPUs (AMD EPYC).", "Our DFT code, HSE06 single point with band energies (18 atoms, 45 k-points, bands at 5 k-points): 11 min on 32 vCPUs (AMD EPYC).", "Our DFT code, r²SCAN single point with band energies (18 atoms, 60 k-points, bands at 4 k-points): 9 s on 16 vCPUs (AMD EPYC).", "Our DFT code, r²SCAN DFPT Γ-point phonons, permittivity and Born charges with their ground state (18 atoms, 80 k-points, further k-points of its own for the field's response): 3.5 min on 16 vCPUs (AMD EPYC).", "pydefect, finite-size charge corrections, 24 runs: 2 to 4 s each on 4 vCPUs, summing to 59 s.", "Its runs, timed or not, include those on the perfect crystal, and the semilocal search for the defect's structures."]}}